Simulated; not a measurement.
{"formula": "Na2VCl6", "space_group": "P2_1/c", "property": "magnetic ground state among collinear orders", "method": {"name": "r²SCAN+U (U = 1 eV on V)", "program": "dft", "known_error": "On oxides and halides with a U in our tests, it told rightly whether a magnet has a net moment or is an antiferromagnet in 158 of 184, missed measured ordered moments by 0.3 μB on average, and gave an order to 10 of 11 that really have none. Its competing phases and elements may have used any of our builds. Put on one zero, their energies agreed within 0.13 meV per atom in nine of ten, but about one magnetic run in fifty ended in another state."}, "notes": ["The moments are spins alone, and a site's is that within a sphere whose radius is about 0.4 of its atom's shortest bond.", "In our tests on five chlorides and bromides, the gap in r²SCAN with a U was up to 1.5 eV too narrow.", "A U can give moments to a compound with one d electron that really has none, as it does the metal SrVO₃, and VO₂, whose ions really pair."], "caution": "Some of these results are doubtful; see the notes after them.", "values": {"magnetic_order": "ferromagnetic", "kind_of_order_is_decided_in_this_method": false, "net_moment_μB_per_formula_unit": 1.0, "magnetisation_T": 0.055, "site_moments_μB": {"V": 0.98}, "list_of_orders": [{"order": "parallel spins", "energy_meV_per_magnetic_atom": 0}, {"order": "spins opposed in all of the V–V pairs at 6.52 Å, all at 6.55 Å and none at 6.87 Å", "energy_meV_per_magnetic_atom": 0.2}, {"order": "spins opposed in half of the V–V pairs at 6.52 Å, all at 6.55 Å and none at 6.87 Å", "energy_meV_per_magnetic_atom": 0.3}, {"order": "spins opposed in half of the V–V pairs at 6.52 Å, none at 6.55 Å and none at 6.87 Å", "energy_meV_per_magnetic_atom": 0.4}]}, "structure": {"cell": {"a": 6.545, "b": 6.868, "c": 11.089, "beta": 122.22}, "sites": [["Na", "4e", 0.3082, 0.0995, 0.7716], ["V", "2a", 0, 0, 0], ["Cl", "4e", 0.103, 0.0294, 0.2342], ["Cl", "4e", 0.219, 0.7156, 0.0586], ["Cl", "4e", 0.3446, 0.1811, 0.0565]], "relaxed_in": "r²SCAN+U (U = 1 eV on V)", "starting_structure": "a calculated one from the Alexandria database"}, "ground_state": {"method": "r²SCAN+U", "program": "dft", "energy_above_hull_meV_per_atom": 0}, "notes_on_the_results": {"notes": ["By their coarse meshes of k-points, the list's energies can be several meV off.", "The lowest orders that were compared lie within 1 meV per magnetic atom of each other, so in this method the crystal would order only below about 10 K, if at all, unless other pairs of spins couple more strongly.", "Learned potentials relaxed some other structures of this formula and put them higher, and DFT didn't calculate them, so one may still be lower.", "The magnetic order is undecided, since the lowest states are too close to rank with confidence. One of them has opposed spins and no net moment, and the values are for another.", "This is the lowest state found from nine collinear starts. The list's distances and energies, per V, are from rougher runs with fewer k-points, on the structure relaxed from parallel spins. With the full k-points, and relaxed only where that promised a gain, the best other state lies 0.2 meV per V higher. The gap depends on the order: in r²SCAN+U and on the same k-points, another state, with opposed spins and no net moment, has a gap that is 0.09 eV wider. The list leaves out further states, from +0.4 up.", "The electrons with a U may settle in several states, and this is the lowest that a search found in this cell."]}}